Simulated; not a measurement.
{"formula": "Sr2Sn3O8", "space_group": "P6_3mc", "property": "phonon spectrum", "method": {"name": "harmonic phonons by finite displacements in r²SCAN", "program": "The DFT code for the forces and phonopy 4.13 for the interpolation, with our own scripts for the force constants and sums", "known_error": "In our tests of r²SCAN on insulators without moments, the highest optical frequency at Γ, without any longitudinal shift, was typically 1.3% from the measured one (91 crystals) and the entropy at 298 K 1.2% (62), with nine in ten within about 6 and 4%, but one soft polar mode was 30% too low."}, "notes": ["The force constants are from frozen waves at 4 distinct wavevectors, on a superlattice that is at least 12 Å across.", "The LO–TO splitting is from Born charges and ε∞ found by perturbation theory with r²SCAN.", "The optical frequencies at Γ are without the shift of the longitudinal modes.", "The sums over the modes are given whether or not the crystal survives to each temperature, and leave out anharmonicity and thermal expansion.", "An instability between the calculated wavevectors could be missed, as could a weak one to a uniform strain.", "The Debye temperature is that of a Debye spectrum with the same mean frequency, and can lie far from the usual one, which rests on the sound waves.", "The dispersion's lines are in the reciprocal axes of the conventional cell, and run from Γ up to the wave that doubles the primitive cell. A point with * is interpolated, which is least sure for the lowest branches, and can make a real mode imaginary. At ζ = 0 the longitudinal modes have their shift for that direction.", "The values leave out spin–orbit coupling.", "The remaining notes are on the crystal's structure and ground state.", "The gap in r²SCAN is typically 20 to 30% too narrow, by our tests."], "caution": "The crystal's structure or ground state is in some doubt; see the notes after the results.", "values": {"has_imaginary_modes": false, "highest_frequency_cm-1": 654, "optical_frequencies_at_gamma_cm-1": [47, 47, 103, 103, 105, 113, 114, 120, 120, 127, 127, 133, 133, 133, 139, 144, 144, 155, 155, 173, 186, 217, 217, 220, 220, 247, 247, 251, 251, 283, 289, 303, 303, 312, 312, 339, 339, 342, 342, 347, 347, 350, 352, 383, 383, 383, 383, 415, 415, 451, 477, 479, 479, 480, 481, 483, 483, 485, 512, 512, 516, 516, 521, 538, 538, 538, 538, 583, 583, 584, 584, 600, 631, 632, 650], "highest_longitudinal_frequency_at_gamma_cm-1": 654, "frequencies_at_zone_boundary_cm-1": {"A": [28, 28, 28, 28, 70, 70, 114, 114, 115, 115, 115, 115, 129, 129, 129, 129, 137, 137, 150, 150, 150, 150, 201, 201, 218, 218, 218, 218, 249, 249, 249, 249, 287, 287, 308, 308, 308, 308, 341, 341, 341, 341, 348, 348, 350, 350, 383, 383, 383, 383, 418, 418, 470, 470, 481, 481, 481, 481, 481, 481, 514, 514, 514, 514, 528, 528, 538, 538, 538, 538, 583, 583, 583, 583, 628, 628, 653, 653], "M": [52, 62, 67, 71, 74, 86, 95, 108, 110, 115, 122, 123, 124, 126, 133, 149, 151, 155, 159, 175, 179, 185, 190, 191, 198, 202, 209, 214, 226, 237, 239, 241, 252, 258, 302, 313, 315, 316, 339, 339, 341, 348, 364, 365, 377, 382, 402, 411, 411, 412, 430, 431, 443, 444, 446, 467, 472, 479, 501, 503, 513, 515, 516, 541, 546, 547, 556, 562, 568, 574, 575, 581, 597, 602, 604, 604, 631, 632], "L": [55, 55, 60, 60, 89, 89, 100, 100, 114, 114, 121, 121, 129, 129, 142, 142, 151, 151, 165, 165, 183, 183, 190, 190, 200, 200, 212, 212, 232, 232, 241, 241, 255, 255, 308, 308, 315, 315, 340, 340, 344, 344, 364, 364, 380, 380, 405, 405, 412, 412, 429, 429, 445, 445, 458, 458, 476, 476, 502, 502, 516, 516, 522, 522, 546, 546, 560, 560, 574, 574, 579, 579, 598, 598, 602, 602, 632, 632]}, "dispersion_cm-1": {"(ζ, 0, 0)": {"ζ = 0": [0, 0, 0, 47, 47, 103, 103, 105, 113, 114, 120, 122, 127, 127, 133, 133, 133, 139, 144, 144, 155, 155, 173, 186, 217, 217, 220, 226, 247, 251, 251, 251, 283, 289, 303, 305, 312, 312, 339, 339, 342, 347, 347, 350, 352, 355, 383, 383, 383, 415, 415, 451, 464, 477, 479, 479, 480, 481, 483, 485, 488, 512, 516, 516, 521, 524, 538, 538, 539, 583, 583, 583, 584, 600, 631, 631, 632, 650], "ζ = 1/4*": [29, 34, 65, 75, 82, 91, 92, 105, 112, 116, 119, 123, 124, 130, 134, 137, 141, 149, 151, 152, 158, 160, 174, 178, 212, 215, 219, 223, 239, 244, 248, 250, 268, 274, 302, 312, 312, 316, 339, 341, 342, 347, 362, 363, 364, 367, 386, 387, 398, 412, 423, 446, 446, 461, 463, 470, 474, 482, 500, 502, 506, 509, 513, 527, 532, 540, 541, 545, 552, 580, 581, 586, 590, 599, 617, 624, 634, 636], "ζ = 1/2": [52, 62, 67, 71, 74, 86, 95, 108, 110, 115, 122, 123, 124, 126, 133, 149, 151, 155, 159, 175, 179, 185, 190, 191, 198, 202, 209, 214, 226, 237, 239, 241, 252, 258, 302, 313, 315, 316, 339, 339, 341, 348, 364, 365, 377, 382, 402, 411, 411, 412, 430, 431, 443, 444, 446, 467, 472, 479, 501, 503, 513, 515, 516, 541, 546, 547, 556, 562, 568, 574, 575, 581, 597, 602, 604, 604, 631, 632]}, "(ζ, ζ, 0)": {"ζ = 0": [0, 0, 0, 47, 47, 103, 103, 105, 113, 114, 120, 122, 127, 127, 133, 133, 133, 139, 144, 144, 155, 155, 173, 186, 217, 217, 220, 226, 247, 251, 251, 251, 283, 289, 303, 305, 312, 312, 339, 339, 342, 347, 347, 350, 352, 355, 383, 383, 383, 415, 415, 451, 464, 477, 479, 479, 480, 481, 483, 485, 488, 512, 516, 516, 521, 524, 538, 538, 539, 583, 583, 583, 584, 600, 631, 631, 632, 650], "ζ = 1/3*": [59, 63, 63, 80, 96, 96, 99, 106, 111, 111, 122, 122, 133, 133, 138, 142, 142, 152, 166, 166, 173, 173, 185, 191, 208, 208, 224, 225, 225, 227, 235, 235, 249, 249, 301, 306, 321, 321, 330, 338, 363, 363, 364, 365, 369, 369, 412, 412, 424, 424, 431, 432, 432, 441, 465, 465, 466, 466, 473, 473, 521, 523, 539, 539, 555, 561, 561, 562, 571, 571, 583, 583, 587, 587, 602, 604, 629, 629], "ζ = 1/2": [52, 62, 67, 71, 74, 86, 95, 108, 110, 115, 122, 123, 124, 126, 133, 149, 151, 155, 159, 175, 179, 185, 190, 191, 198, 202, 209, 214, 226, 237, 239, 241, 252, 258, 302, 313, 315, 316, 339, 339, 341, 348, 364, 365, 377, 382, 402, 411, 411, 412, 430, 431, 443, 444, 446, 467, 472, 479, 501, 503, 513, 515, 516, 541, 546, 547, 556, 562, 568, 574, 575, 581, 597, 602, 604, 604, 631, 632]}, "(0, 0, ζ)": {"ζ = 0": [0, 0, 0, 47, 47, 103, 103, 105, 113, 114, 120, 120, 127, 127, 133, 133, 136, 139, 144, 144, 155, 155, 186, 210, 217, 217, 220, 220, 247, 247, 251, 251, 283, 291, 303, 303, 312, 312, 339, 339, 342, 342, 347, 347, 350, 354, 383, 383, 383, 383, 415, 425, 454, 479, 479, 480, 481, 483, 483, 485, 512, 512, 516, 516, 521, 532, 538, 538, 539, 539, 583, 583, 584, 584, 626, 631, 650, 654], "ζ = 1/4*": [14, 14, 36, 41, 41, 95, 107, 107, 113, 114, 120, 120, 127, 127, 131, 131, 137, 138, 146, 146, 153, 153, 191, 208, 217, 217, 220, 220, 248, 248, 251, 251, 284, 290, 304, 304, 311, 311, 339, 339, 342, 342, 348, 348, 349, 353, 383, 383, 383, 383, 416, 422, 459, 479, 479, 480, 480, 481, 483, 483, 513, 513, 515, 515, 524, 531, 538, 538, 539, 539, 583, 583, 583, 583, 626, 630, 651, 654], "ζ = 1/2": [28, 28, 28, 28, 70, 70, 114, 114, 115, 115, 115, 115, 129, 129, 129, 129, 137, 137, 150, 150, 150, 150, 201, 201, 218, 218, 218, 218, 249, 249, 249, 249, 287, 287, 308, 308, 308, 308, 341, 341, 341, 341, 348, 348, 350, 350, 383, 383, 383, 383, 418, 418, 470, 470, 481, 481, 481, 481, 481, 481, 514, 514, 514, 514, 528, 528, 538, 538, 538, 538, 583, 583, 583, 583, 628, 628, 653, 653]}}, "density_of_states": {"bin_width_cm-1": 40, "percent_of_modes": [1, 5, 8, 11, 6, 7, 5, 5, 6, 6, 6, 7, 6, 7, 7, 5, 0]}, "mean_frequency_cm-1": 331, "mean_frequency_by_element_cm-1": {"Sr": 148, "Sn": 202, "O": 425}, "debye_temperature_of_the_mean_frequency_K": 635, "widest_gap_cm-1": 10, "branch_groups": [{"branches": 34, "range_cm-1": [0, 291], "kinetic_energy_percent": {"Sn": 44, "Sr": 34, "O": 22}}, {"branches": 4, "range_cm-1": [301, 321], "kinetic_energy_percent": {"O": 83, "Sn": 16}}, {"branches": 40, "range_cm-1": [330, 654], "kinetic_energy_percent": {"O": 93}}], "zero_point_energy_meV_per_atom": 61.6, "vibrational_free_energy_meV_per_atom": {"50 K": 61, "100 K": 59, "200 K": 49, "298 K": 31, "600 K": -61, "1000 K": -239}, "vibrational_entropy_J_per_K_mol_atoms": {"50 K": 1.7, "100 K": 5.7, "200 K": 14.0, "298 K": 21.1, "600 K": 36.4, "1000 K": 48.6}, "isochoric_heat_capacity_J_per_K_mol_atoms": {"50 K": 3.4, "100 K": 8.4, "200 K": 15.8, "298 K": 19.7, "600 K": 23.4, "1000 K": 24.4}, "isochoric_specific_heat_at_298_K_J_per_g_K": 0.388, "mean_on_site_force_constant_N_per_m": {"Sr": 142, "Sn": 395, "O": 189}, "rms_displacement_along_one_axis_at_298_K_Å": {"Sr": 0.089, "Sn": 0.074, "O": 0.092}, "rms_displacement_along_one_axis_at_0_K_Å": {"Sr": 0.04, "Sn": 0.032, "O": 0.056}, "rms_displacement_by_axis_at_298_K_Å": {"Sr": {"c": 0.089, "perpendicular to c": 0.09}, "Sn": {"c": 0.087, "perpendicular to c": 0.067}, "O": {"c": 0.101, "perpendicular to c": 0.087}}}, "structure": {"cell": {"a": 6.429, "c": 11.265}, "sites": [["Sr", "2b", "1/3", "2/3", 0], ["Sr", "2b", "1/3", "2/3", 0.3971], ["Sn", "6c", 0.1644, 0.8356, 0.6816], ["O", "2a", 0, 0, 0.083], ["O", "2b", "1/3", "2/3", 0.7815], ["O", "6c", 0.1568, 0.8432, 0.2706], ["O", "6c", 0.4758, 0.5242, 0.5818]], "relaxed_in": "r²SCAN", "starting_structure": "a calculated one from the Alexandria database"}, "ground_state": {"method": "r²SCAN", "program": "dft", "energy_above_hull_meV_per_atom": 126, "magnetic_order": "none"}, "notes_on_the_results": {"notes": ["The zone's boundary is listed only where a wave doubles the cell. The softest mode there has 57% of its kinetic energy on Sn, 23% on Sr and 19% on O, and moves the atoms mostly perpendicular to c.", "The remaining notes are on the crystal's structure and ground state.", "Another structure of this formula, one built by analogy in space group C2/m, lies 106 meV per atom below the crystal."]}, "run_times": {"this_property": ["r²SCAN single point (26 atoms, 144 k-points): 40 s on 4 vCPUs (AMD EPYC).", "r²SCAN single point, 76 runs: from 26 s (26 atoms, 144 k-points) to 2.4 min (52 atoms, 72 k-points) on 16 vCPUs, summing to 74 min.", "r²SCAN DFPT permittivity and Born charges with their ground state (26 atoms, 75 k-points, further k-points of its own for the field's response): 33 s on 16 vCPUs (AMD EPYC).", "phonopy, phonon spectrum and thermal properties from given force constants (26 atoms): 8 s on 4 vCPUs (Intel Xeon).", "phonopy, phonon density of states from given force constants (26 atoms): 2 s on 4 vCPUs (Intel Xeon).", "phonopy, phonon dispersion from given force constants (26 atoms): 2 s on 4 vCPUs (Intel Xeon).", "Together these used 20 vCPU-hours."]}}